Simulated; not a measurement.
{"formula": "Mg0.125Zn0.875SiP2", "space_group": "I-42d", "property": "random alloy", "of": {"alloy": "Mg1-xZnxSiP2", "x": 0.875}, "method": {"name": "r²SCAN on a special quasirandom cell of 128 atoms, at 0 K and without the entropy of mixing; the gap is HSE06's without spin–orbit coupling, self-consistent on one k-point, plus what a dense mesh adds in the end members, and with degenerate band edges averaged", "program": "The DFT code, and icet 4.0 for the arrangement", "known_error": "In our tests on 14 alloys of tetrahedral semiconductors, the gap (with spin–orbit coupling, where that was calculated) was on average 0.2 eV narrower than the measured one (mostly at low temperature); and six alloys' interaction parameters lay on average 0.03 eV from those fitted to phase diagrams, usually above."}, "notes": ["A point with no name holds a band edge of an end member, and in the alloy may lie on a valley's slope.", "In our tests two codes' mixing energies differed by up to 1.3 meV per atom, which here would be 0.05 eV in the interaction parameter.", "The cell holds only 4 Mg atoms, so it is a rough stand-in for a random alloy, above all for the bowing.", "The distances are means over each shared site's 4 nearest atoms.", "The formation energy is relative to hcp Zn, hcp Mg, diamond Si and black P (measured enthalpies usually start from red P or else from white P, which lies higher).", "Coordinates of k are in the reciprocal axes of the conventional cell."], "structure": {"cell": {"a": 5.412, "c": 10.465}, "sites": [[{"Mg": 0.125, "Zn": 0.875}, "4a", 0, 0, 0], ["Si", "4b", 0, 0, 0.5], ["P", "8d", 0.2701, 0.25, 0.125]], "relaxed_in": "r²SCAN", "starting_structure": "one between the relaxed MgSiP2 and ZnSiP2, both begun in the structure of MgSiP2, which is a calculated one from the Open Quantum Materials Database"}, "values": {"band_gap_eV": 2.0, "band_gap_with_spin_orbit_eV": 2.0, "gap_type": "direct", "valence_top_at": "Γ", "conduction_bottom_at": "Γ", "gaps_to_the_conduction_edge_at_other_points_eV": {"near k = (0.1, 0, 1)": 2.14}, "bowing_at_this_x_eV": -0.09, "end_members_gaps_in_this_structure_eV": {"MgSiP2": 2.0, "ZnSiP2": 1.98}, "mixing_energy_meV_per_atom": 5.2, "interaction_parameter_eV_per_shared_site": 0.191, "formation_energy_eV_per_atom": -0.414, "density_g_per_cm3": 3.26, "volume_Å3_per_atom": 19.16, "volume_above_vegards_law_percent": 0.0, "mean_nearest_neighbour_distances_Å": {"Mg–P": 2.48, "Zn–P": 2.37}}, "ground_state": {"method": "r²SCAN", "program": "dft", "energy_above_hull_meV_per_atom": 5}, "notes_on_the_results": {"notes": ["The structure is the supercell's average, in MgSiP2's symmetry, and the atoms lie up to 0.13 Å from its sites. A learned potential took the relaxation's first steps, and DFT finished it."]}, "run_times": {"this_property": ["r²SCAN single point, 2 runs (8 atoms): 9 s (245 k-points) and 12 s (75 k-points, spin-polarised) on 4 vCPUs (Intel Xeon).", "r²SCAN relaxation (8 atoms, 75 k-points, 5 steps): 9 s on 4 vCPUs (Intel Xeon 6975P-C).", "r²SCAN single point with band energies, 2 runs (8 atoms, 75 k-points): 7 s (bands at 3 k-points) and 12 s (bands at 59 k-points) on 4 vCPUs (Intel Xeon).", "The learned potential PET-MAD, first guess at the structure, which DFT may not use (8 atoms): 14 s on 4 vCPUs (AMD EPYC).", "r²SCAN single point, 5 runs (8 atoms): from 6 s (75 k-points, spin-polarised) to 10 s (128 k-points) on 4 vCPUs (AMD EPYC), summing to 40 s.", "r²SCAN relaxation, 3 runs (8 atoms): from 6 s (36 k-points, 2 steps) to 10 s (36 k-points, 5 steps) on 4 vCPUs (AMD EPYC), summing to 25 s.", "r²SCAN relaxation (128 atoms, 2×2×2 k-mesh, 5 steps): 1.8 min on 16 vCPUs (AMD EPYC).", "r²SCAN single point with band energies, 4 runs (8 atoms): from 5 s (75 k-points, bands at 11 k-points) to 9 s (75 k-points, bands at 61 k-points) on 4 vCPUs (AMD EPYC), summing to 27 s.", "r²SCAN single point with band energies (128 atoms, 1 k-point, bands at 9 k-points): 1.7 min on 16 vCPUs (AMD EPYC).", "The learned potential PET-MAD, relaxations of the shaken end members, with the choice of their supercell (128 atoms): 1.8 min on 4 vCPUs (AMD EPYC).", "HSE06 single point with band energies, 4 runs (8 atoms, bands at 5 k-points): from 11 s (75 k-points) to 13 s (16 k-points) on 16 vCPUs (AMD EPYC), summing to 49 s.", "icet and the learned potential PET-MAD, search for a special quasirandom structure, and its relaxation to start DFT from (128 atoms): 73 s on 4 vCPUs (AMD EPYC).", "r²SCAN+SOC single point with band energies, 2 runs (8 atoms, 16 k-points, bands at 5 k-points): 10 to 12 s each on 4 vCPUs (AMD EPYC).", "HSE06 single point with unfolded bands (128 atoms, 1 k-point, bands at 3 k-points): 15 min on 32 vCPUs (AMD EPYC).", "Together these used 9.8 vCPU-hours.", "Its runs, timed or not, include those on its pure end members."]}}